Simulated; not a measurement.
{"formula": "SrMgGa2Al2", "space_group": "P-3m1", "property": "relaxed structure and formation energy", "method": {"name": "r²SCAN", "program": "dft", "known_error": "On alloys and other crystals with few anions or none in our tests, it missed measured formation enthalpies by 0.05 eV per atom and volumes by 1.5% on average. Its competing phases and elements may have used any of our builds. Put on one zero, their energies agreed within 0.13 meV per atom in nine of ten, but about one magnetic run in fifty ended in another state."}, "notes": ["A learned potential took the relaxation's first steps, and DFT finished it. No distortion of lower symmetry was looked for, except any that an order of spins or orbitals brings, so the crystal may be unstable against one.", "The hull is built from a list of measured and predicted phases of these elements, in the same method. Most of those were relaxed by a learned potential and then loosely by DFT, which in a few left the potential's cell as it was.", "The states at the Fermi level are averaged over about 0.1 eV.", "Our list of phases has no other structure of this formula, so none was compared."], "structure": {"cell": {"a": 4.524, "c": 7.309}, "sites": [["Sr", "1a", 0, 0, 0], ["Mg", "1b", 0, 0, 0.5], ["Ga", "2d", "1/3", "2/3", 0.2923], ["Al", "2d", "1/3", "2/3", 0.6854]], "relaxed_in": "r²SCAN", "before_relaxation": {"source": "a calculated one from the Alexandria database", "space_group": "P-3m1", "cell": {"a": 4.563, "c": 7.282}, "sites": [["Sr", "1a", 0, 0, 0], ["Mg", "1b", 0, 0, 0.5], ["Ga", "2d", "1/3", "2/3", 0.2849], ["Al", "2d", "1/3", "2/3", 0.6923]]}}, "values": {"formation_energy_eV_per_atom": -0.285, "energy_above_hull_meV_per_atom": 81, "cohesive_energy_eV_per_atom": 3.01, "band_gap_eV": 0.0, "states_at_fermi_level_per_eV_per_atom": 0.45, "unenhanced_sommerfeld_coefficient_mJ_per_K2_per_mol_of_atoms": 1.05, "density_g_per_cm3": 3.91, "volume_Å3_per_atom": 21.59, "magnetic_order": "none", "dimensions_of_bonding": 3, "is_polar": false, "nearest_neighbours_Å": {"Ga–Al": 2.62, "Mg–Al": 2.94, "Sr–Ga": 3.37}, "neighbours": {"Sr": "6 Ga at 3.37 Å, 6 Al at 3.48 Å and 2 Mg at 3.65 Å", "Mg": "6 Al at 2.94 Å, 6 Ga at 3.02 Å and 2 Sr at 3.65 Å", "Ga": "4 Al (3 at 2.62 and 1 at 2.87 Å), 3 Mg at 3.02 Å and 3 Sr at 3.37 Å", "Al": "4 Ga (3 at 2.62 and 1 at 2.87 Å), 3 Mg at 2.94 Å and 3 Sr at 3.48 Å"}, "shortest_distances_of_other_pairs_Å": {"Al–Al": 3.76}, "lowest_mixture_of_other_formulas": [{"formula": "SrGa2Al2", "space_group": "I4/mmm", "share_of_atoms": 0.357, "formation_energy_eV_per_atom": -0.433, "structure_is_from": "the Materials Project"}, {"formula": "SrGaAl3", "space_group": "I4mm", "share_of_atoms": 0.238, "formation_energy_eV_per_atom": -0.352, "structure_is_from": "Alexandria"}, {"formula": "SrMgGa2Al", "space_group": "I-4m2", "share_of_atoms": 0.238, "formation_energy_eV_per_atom": -0.439, "structure_is_from": "OQMD"}, {"formula": "Mg5Ga2", "space_group": "Ibam", "share_of_atoms": 0.167, "formation_energy_eV_per_atom": -0.142, "structure_is_from": "the Materials Project"}], "energy_above_that_mixture_meV_per_atom": 81}, "notes_on_the_results": {"notes": ["The formation energy is relative to fcc Sr (ferromagnetic in r²SCAN, unlike the real metal; the moments lower that metal by about 8 meV per Sr atom), hcp Mg, α-Ga and fcc Al.", "No moments survive from a start with parallel spins."]}, "run_times": {"relaxation_and_ground_state": ["The learned potential PET-MAD, first guess at the structure, which DFT may not use (6 atoms): 16 s on 4 vCPUs (AMD EPYC).", "r²SCAN single point, 4 runs (6 atoms): from 6 s (288 k-points, light settings) to 10 s (847 k-points) on 4 vCPUs (AMD EPYC), summing to 32 s.", "r²SCAN relaxation (6 atoms, 320 k-points, 14 steps): 26 s on 4 vCPUs (AMD EPYC).", "r²SCAN relaxation (6 atoms, 847 k-points, 6 steps): 10 s on 16 vCPUs (AMD EPYC).", "r²SCAN single point with band energies (6 atoms, 450 k-points, bands at 202 k-points): 15 s on 4 vCPUs (AMD EPYC).", "Together these used 8.6 vCPU-minutes."]}}